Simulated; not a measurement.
{"subject": "A step of wet etching: the Ge–H bond of GeH(SiH₃)F–H, attacked in water by HF₂⁻, with 3 further water molecules", "context": "The cluster is a free molecule that stands for one site of SiGe, with no lattice to hold it. The etchant is met in buffered and dilute HF. Clusters and etchants are crossed systematically, so this needn't be a workable etch, and one step's rate isn't a film's etch rate.", "cluster_smiles": "[F][GeH:1]([SiH3])[H:2]", "etchant_smiles": "[F-:3].F", "numbered_atoms": "1 is the centre, 2 leaves it, and 3 or an atom like it attacks. Protons on N, O, S and halogens are free to move, so the names are of the starting forms.", "total_charge": -1, "method": {"search": "A learned potential (OrbMol-v2), with a correction for the solvent that we fitted to DFT, searched at random for the complexes, intermediates and saddles, with protons passing directly or by way of the other molecules. It kept only paths on which the named etchant breaks the named bond, though a water may bind the centre too, and which leave the cluster's other bonds whole. So an attack by another of the molecules, on another bond or on a capping group may be faster. Most of that search ran on a quicker network that we taught to copy the potential, which then refined the lowest. All structures are closed shells, so no path by way of radicals, or of the solid's own electrons and holes, was searched.", "structures_and_vibrations": "B3LYP-D4 in PySCF, in a C-PCM continuum of water with SMD's radii (but at least 2 Å for metals), then converged the lowest candidates, followed each saddle downhill to both its ends by relaxations in short steps, and gave the vibrations, by differences of its forces. Its basis is def2-SVP on H to F, and def2-TZVP on heavier atoms without the main groups' f functions, with diffuse functions on N, chalcogens and halogens. Every structure, vibration and energy here is from DFT or beyond. ", "energies": "Final energies are single points by PySCF, in the def2-TZVPD basis with density fitting, in SMD's continuum of water at 25 °C, with SMD18's radii for Br and I and at least 2 Å for each metal. Elements past Kr have def2's scalar-relativistic core potentials, and there is no other relativity, no spin–orbit coupling and no counterpoise correction. The second continuum is C-PCM, with 1.2 times the van der Waals radii (1.32 Å for H, and at least 2.4 Å for metals) and no surface tensions. The values in a vacuum are on the same structures. There most ions with two or more negative charges don't bind their last electrons, which only the basis holds in. CCSD(T) is a composite estimate of its basis limit in a vacuum, with ωB97M-V's solvation energy added: Hartree–Fock in quadruple zeta, MP2's correlation extrapolated from triple and quadruple zeta (both by PySCF), and Psi4's DLPNO-CCSD(T) less its local MP2 in triple zeta, with its normal cut-offs, but for a tight one on pairs and looser ones on triples. The bases are jun-cc-pV(n+d)Z for H, B to F and Al to Cl, cc-pwCVnZ for the d block, and aug-cc-pwCVnZ less its highest diffuse shell for the heavier p block, with core potentials from Cu on. The d block's outer cores and the heavier p block's d shells are correlated, and other cores are frozen. On 14 small reactions of ours, the local approximation was 0.014 eV (0.6% of their mean size) from canonical CCSD(T) on average, and at most 0.04 eV (3%), and bound every complex a little too weakly.", "charges_and_bond_orders": "Charges, Wiberg's bond orders (both in intrinsic atomic orbitals) and frontier levels are ωB97M-V's in SMD. Atoms are numbered by their lines in that point's own structure, and angles are in degrees.", "free_energies": "A free energy adds to each method's energy the zero-point and thermal terms of a rigid rotor and harmonic oscillator, with Grimme's free-rotor entropy for soft modes, at 1 mol/L. Each state is the lowest arrangement that was found for it, with no symmetry number or entropy of conformers, so values are for one bond. Changes of conformer and of hydrogen bonds, the moves of protons away from an intermediate's centre or within the reactants' and products' complexes, and a metal's uptake of water are all taken to be fast.", "barriers_and_rates": "The barrier is the largest rise in free energy along the path, from the separate reactants, their complex, or any intermediate that is reached before that rise's top. B3LYP-D4, with estimated thermal terms, judges which minima off the path are so reached. But where such a minimum seemed deep enough to raise the barrier, and its way in lay within about 30 kJ/mol of that top, ωB97M-V at 25 °C settles it for all methods. Every method's barrier is along the path that is lowest by ωB97M-V, which needn't be its own lowest. Rates are Eyring's, with no tunnelling or recrossing. The continuum is that of pure water at 25 °C at every temperature, which is a rough stand-in for a hot or concentrated bath, and its own entropy is counted in the energy. Bringing molecules together costs a gas's entropy here, so a barrier from the separate reactants probably grows too fast with temperature, by roughly 15 kJ/mol in 100 K, and these rates give no reliable activation energy."}, "known_errors": "These calculations missed their check against measurements, in every method. On 31 measured rates of molecules in water, ωB97M-V's barriers are 13 kJ/mol (17%) off on average, which is over a hundredfold in rate. It orders 49 of 53 clearly different pairs of molecules' rates rightly, but its differences are about as far off as the measured ones are large. Against 19 etch rates of Si, Ge and their compounds, each taken as one site's barrier, it's 27 kJ/mol (30%) off, and orders only 16 of 21 clear pairs rightly, so it doesn't predict selectivities. Its 22 activation energies are 30 kJ/mol (51%) too low on average. No molecule tested an oxidation, fluoride's attack on Si, or any bond of Si or Ge but Si–O, and nothing tested HfO₂, ZrO₂, a low-k film or any III–V compound but AlN. For bonds of Ge, ωB97M-V rightly makes SiGe slower than Si in TMAH, but with a barrier 40 kJ/mol (46%) too high. That of Ge in H₂O₂ is 57 (83%) too high, which wrongly makes it slower than Si there, though it really etches far faster. In our own tests, three new searches in place of the one, with an earlier and less thorough way of following them up, moved 102 barriers by 4 kJ/mol (6%) on average, 13 of them by over 10, and by at most 26. Converging and vibrating the structures again in a triple-zeta basis on every atom moved 21 smaller cases' barriers by 1.2 kJ/mol (1.4%) on average, and by at most 4. The forces leave out the grid's response. Adding it, on a finer grid, moved 34 structures' free energies by 0.3 kJ/mol on average (0.4% of a typical barrier), and by at most 3.", "separate_reactants": {"about": "The zero of every level is the cluster alone at 1 mol/L, and the etchant together with its waters at 1 mol/L, each in the continuum. The etchant's waters are arranged as in a further search, for forms with fewer hydrogen bonds, whose softer vibrations lower the free energy. ", "cluster": {"centre": "Ge2", "centre's_charge": 0.73, "centre's_neighbours": [{"atoms": "Ge2–H4", "group": "H, which leaves", "length_ang": 1.538, "bond_order": 0.94, "charge": -0.09}, {"atoms": "Ge2–F1", "group": "F", "length_ang": 1.818, "bond_order": 0.58, "charge": -0.61, "hydrogen_bonds_accepted": 0, "angle_from_the_leaving_atom": 103}, {"atoms": "Ge2–Si3", "group": "SiH₃", "length_ang": 2.395, "bond_order": 0.97, "charge": 0.43, "angle_from_the_leaving_atom": 116}, {"atoms": "Ge2–H5", "group": "H", "length_ang": 1.538, "bond_order": 0.94, "charge": -0.09, "angle_from_the_leaving_atom": 112}], "highest_filled_eV": -10.237, "lowest_empty_eV": 0.957}, "etchant_with_its_waters": {"molecules": "HF₂⁻ + 3 H₂O", "highest_filled_eV": -11.33, "imaginary_modes_counted_as_real_per_cm": ["52i"]}}, "mechanism": "associative: the centre takes a new group, and the bond breaks afterwards", "lowest_path_found": [{"point": "the reactants' complex", "molecules": "GeSiH₅F + HF₂⁻ + 3 H₂O", "free_energy_at_25_C_kJ_per_mol": {"ωB97M-V": 24.0, "PBE0-D3(BJ)": 26.5, "r²SCAN-D4": 19.7, "LC-ωPBE-D3(BJ)": 28.9, "CCSD(T)": 33.1, "ωB97M-V in C-PCM": 19.5}, "energy_without_thermal_terms_by_ωB97M-V_kJ_per_mol": -38.1, "centre": "Ge2", "centre's_charge": 0.7, "centre's_neighbours": [{"atoms": "Ge2–H4", "group": "H, which leaves", "length_ang": 1.533, "bond_order": 0.94, "charge": -0.1}, {"atoms": "Ge2–F1", "group": "F", "length_ang": 1.86, "bond_order": 0.51, "charge": -0.65, "hydrogen_bonds_accepted": 0, "angle_from_the_leaving_atom": 99}, {"atoms": "Ge2–Si3", "group": "SiH₃", "length_ang": 2.383, "bond_order": 0.97, "charge": 0.44, "angle_from_the_leaving_atom": 119}, {"atoms": "Ge2–H10", "group": "H", "length_ang": 1.535, "bond_order": 0.94, "charge": -0.1, "angle_from_the_leaving_atom": 114}]}, {"point": "held point 1", "what": "No lower saddle was found for this part, in which Ge2–F5 forms. In its place this is the structure relaxed with Ge2–F5 held apart, from which DFT falls to the bonded side when it's let go.", "force_left_on_that_bond_eV_per_ang": 0.1, "free_energy_at_25_C_kJ_per_mol": {"ωB97M-V": 37.8, "PBE0-D3(BJ)": 36.6, "r²SCAN-D4": 33.5, "LC-ωPBE-D3(BJ)": 39.3, "CCSD(T)": 42.8, "ωB97M-V in C-PCM": 33.2}, "energy_without_thermal_terms_by_ωB97M-V_kJ_per_mol": -21.7, "centre": "Ge2", "centre's_charge": 0.72, "centre's_neighbours": [{"atoms": "Ge2–H4", "group": "H, which leaves", "length_ang": 1.536, "bond_order": 0.94, "charge": -0.09}, {"atoms": "Ge2–F1", "group": "F", "length_ang": 1.823, "bond_order": 0.57, "charge": -0.62, "hydrogen_bonds_accepted": 0, "angle_from_the_leaving_atom": 102}, {"atoms": "Ge2–Si3", "group": "SiH₃", "length_ang": 2.395, "bond_order": 0.97, "charge": 0.43, "angle_from_the_leaving_atom": 118}, {"atoms": "Ge2–F5", "group": "F", "length_ang": 3.367, "bond_order": 0, "charge": -0.63, "hydrogen_bonds_accepted": 2, "angle_from_the_leaving_atom": 71}, {"atoms": "Ge2–H10", "group": "H", "length_ang": 1.538, "bond_order": 0.94, "charge": -0.09, "angle_from_the_leaving_atom": 112}]}, {"point": "intermediate 1", "what": "an adduct", "molecules": "GeSiH₆F₃⁻ + 3 H₂O", "free_energy_at_25_C_kJ_per_mol": {"ωB97M-V": 23.6, "PBE0-D3(BJ)": 25.7, "r²SCAN-D4": 19.5, "LC-ωPBE-D3(BJ)": 28.3, "CCSD(T)": 34.8, "ωB97M-V in C-PCM": 18.9}, "energy_without_thermal_terms_by_ωB97M-V_kJ_per_mol": -41.1, "centre": "Ge2", "centre's_charge": 0.7, "centre's_neighbours": [{"atoms": "Ge2–H4", "group": "H, which leaves", "length_ang": 1.534, "bond_order": 0.94, "charge": -0.09}, {"atoms": "Ge2–F1", "group": "F", "length_ang": 1.91, "bond_order": 0.45, "charge": -0.64, "hydrogen_bonds_accepted": 1, "angle_from_the_leaving_atom": 95}, {"atoms": "Ge2–Si3", "group": "SiH₃", "length_ang": 2.384, "bond_order": 0.98, "charge": 0.42, "angle_from_the_leaving_atom": 120}, {"atoms": "Ge2–F6", "group": "F", "length_ang": 2.253, "bond_order": 0.21, "charge": -0.62, "hydrogen_bonds_accepted": 1, "angle_from_the_leaving_atom": 84}, {"atoms": "Ge2–H10", "group": "H", "length_ang": 1.533, "bond_order": 0.94, "charge": -0.1, "angle_from_the_leaving_atom": 116}], "imaginary_modes_counted_as_real_per_cm": ["18i"]}, {"point": "saddle 1", "what": "Between the two ends of its descents, Ge2–H4 breaks and H14 moves from F6 to H4.", "unstable_mode_per_cm": "542i", "that_mode_mostly_changes": ["F6–H14", "H4–H14", "Ge2–H4"], "free_energy_at_25_C_kJ_per_mol": {"ωB97M-V": 126.7, "PBE0-D3(BJ)": 121.9, "r²SCAN-D4": 105.4, "LC-ωPBE-D3(BJ)": 136.3, "CCSD(T)": 146.8, "ωB97M-V in C-PCM": 123.9}, "energy_without_thermal_terms_by_ωB97M-V_kJ_per_mol": 63.2, "centre": "Ge2", "centre's_charge": 0.98, "centre's_neighbours": [{"atoms": "Ge2–H4", "group": "H₂, which leaves", "length_ang": 1.96, "bond_order": 0.3, "charge": -0.25}, {"atoms": "Ge2–F1", "group": "F", "length_ang": 1.887, "bond_order": 0.47, "charge": -0.62, "hydrogen_bonds_accepted": 1, "angle_from_the_leaving_atom": 172}, {"atoms": "Ge2–Si3", "group": "SiH₃", "length_ang": 2.388, "bond_order": 0.94, "charge": 0.47, "angle_from_the_leaving_atom": 82}, {"atoms": "Ge2–F5", "group": "F", "length_ang": 1.816, "bond_order": 0.57, "charge": -0.58, "hydrogen_bonds_accepted": 1, "angle_from_the_leaving_atom": 83}, {"atoms": "Ge2–H10", "group": "H", "length_ang": 1.529, "bond_order": 0.91, "charge": -0.09, "angle_from_the_leaving_atom": 89}], "other_changing_bonds": [{"atoms": "H4–H14", "length_ang": 0.963, "bond_order": 0.49}, {"atoms": "F6–H14", "length_ang": 1.222, "bond_order": 0.33}]}, {"point": "the products' complex", "molecules": "GeSiH₄F₃⁻ + H₂ + 3 H₂O", "free_energy_at_25_C_kJ_per_mol": {"ωB97M-V": -3.2, "PBE0-D3(BJ)": 14.5, "r²SCAN-D4": -7.8, "LC-ωPBE-D3(BJ)": 11.7, "CCSD(T)": 12.9, "ωB97M-V in C-PCM": -4.6}, "energy_without_thermal_terms_by_ωB97M-V_kJ_per_mol": -56.7, "centre": "Ge2", "centre's_charge": 1.11, "centre's_neighbours": [{"atoms": "Ge2–H4", "group": "H₂, which leaves", "length_ang": 3.314, "bond_order": 0, "charge": 0.0}, {"atoms": "Ge2–F1", "group": "F", "length_ang": 1.949, "bond_order": 0.41, "charge": -0.66, "hydrogen_bonds_accepted": 1}, {"atoms": "Ge2–Si3", "group": "SiH₃", "length_ang": 2.395, "bond_order": 0.94, "charge": 0.4}, {"atoms": "Ge2–F5", "group": "F", "length_ang": 1.828, "bond_order": 0.55, "charge": -0.58, "hydrogen_bonds_accepted": 1}, {"atoms": "Ge2–F6", "group": "F", "length_ang": 1.941, "bond_order": 0.42, "charge": -0.66, "hydrogen_bonds_accepted": 1}, {"atoms": "Ge2–H10", "group": "H", "length_ang": 1.531, "bond_order": 0.91, "charge": -0.1}], "imaginary_modes_counted_as_real_per_cm": ["31i"]}], "barrier": {"at_25_C_kJ_per_mol": {"ωB97M-V": 126.7, "PBE0-D3(BJ)": 121.9, "r²SCAN-D4": 105.4, "LC-ωPBE-D3(BJ)": 136.3, "CCSD(T)": 146.8, "ωB97M-V in C-PCM": 123.9}, "range_over_the_methods_kJ_per_mol": 41.4, "that_range_as_percent_of_ωB97M-V's_barrier": 33, "by_ωB97M-V_it_runs": "from the separate reactants to saddle 1", "its_parts_by_ωB97M-V_kJ_per_mol": {"energy_in_a_vacuum": 24.4, "the_continuum": 38.8, "zero_point_energy": 4.9, "thermal_enthalpy": -3.7, "minus_T_times_entropy": 62.2}, "the_same_rise_by_the_structures'_B3LYP-D4_kJ_per_mol": 131.3}, "rates": [{"celsius": 25, "barrier_by_ωB97M-V_kJ_per_mol": 126.7, "log10_of_the_rate_per_second_with_1_mol_per_L_of_etchant": {"ωB97M-V": -9.4, "PBE0-D3(BJ)": -8.6, "r²SCAN-D4": -5.7, "LC-ωPBE-D3(BJ)": -11.1, "CCSD(T)": -12.9, "ωB97M-V in C-PCM": -8.9}, "log10_of_the_dilute_rate_constant_from_the_separate_reactants_by_ωB97M-V_L_per_mol_s": -9.4}, {"celsius": 80, "barrier_by_ωB97M-V_kJ_per_mol": 137.8, "log10_of_the_rate_per_second_with_1_mol_per_L_of_etchant": {"ωB97M-V": -7.5, "PBE0-D3(BJ)": -6.8, "r²SCAN-D4": -4.4, "LC-ωPBE-D3(BJ)": -8.9, "CCSD(T)": -10.5, "ωB97M-V in C-PCM": -7.1}}], "another_path": {"mechanism": "direct: no adduct of the new group was found to lie on the path", "points": ["the reactants' complex", {"point": "saddle 2", "what": "Between the two ends of its descents, Ge2–F5 forms, Ge2–O9 forms, Ge2–H4 breaks, H14 moves from F6 to H4 and H19 moves from O9 to F6.", "unstable_mode_per_cm": "644i", "that_mode_mostly_changes": ["F6–H14", "H4–H14", "Ge2–H4"], "free_energy_at_25_C_kJ_per_mol": {"ωB97M-V": 128.8, "PBE0-D3(BJ)": 128.8, "r²SCAN-D4": 111.7, "LC-ωPBE-D3(BJ)": 136.5, "CCSD(T)": 148.9, "ωB97M-V in C-PCM": 127.7}, "energy_without_thermal_terms_by_ωB97M-V_kJ_per_mol": 69.8, "centre": "Ge2", "centre's_charge": 0.96, "centre's_neighbours": [{"atoms": "Ge2–H4", "group": "H₂, which leaves", "length_ang": 1.96, "bond_order": 0.31, "charge": -0.23}, {"atoms": "Ge2–F1", "group": "F", "length_ang": 1.801, "bond_order": 0.59, "charge": -0.59, "hydrogen_bonds_accepted": 0, "angle_from_the_leaving_atom": 83}, {"atoms": "Ge2–Si3", "group": "SiH₃", "length_ang": 2.392, "bond_order": 0.94, "charge": 0.44, "angle_from_the_leaving_atom": 89}, {"atoms": "Ge2–F5", "group": "F", "length_ang": 1.927, "bond_order": 0.42, "charge": -0.61, "hydrogen_bonds_accepted": 2, "angle_from_the_leaving_atom": 173}, {"atoms": "Ge2–H10", "group": "H", "length_ang": 1.527, "bond_order": 0.91, "charge": -0.08, "angle_from_the_leaving_atom": 88}], "other_changing_bonds": [{"atoms": "H4–H14", "length_ang": 0.965, "bond_order": 0.49}, {"atoms": "F6–H14", "length_ang": 1.225, "bond_order": 0.33}, {"atoms": "F6–H19", "length_ang": 1.699, "bond_order": 0.1}]}, "the products' complex"], "barrier_at_25_C_kJ_per_mol": {"ωB97M-V": 128.8, "PBE0-D3(BJ)": 128.8, "r²SCAN-D4": 111.7, "LC-ωPBE-D3(BJ)": 136.5, "CCSD(T)": 148.9, "ωB97M-V in C-PCM": 127.7}}, "other_minima": [{"point": "intermediate 2", "what": "an adduct", "molecules": "GeSiH₇OF + HF₂⁻ + 2 H₂O", "free_energy_at_25_C_kJ_per_mol": {"ωB97M-V": 31.6, "PBE0-D3(BJ)": 28.8, "r²SCAN-D4": 25.4, "LC-ωPBE-D3(BJ)": 33.4, "CCSD(T)": 43.2, "ωB97M-V in C-PCM": 20.8}, "energy_without_thermal_terms_by_ωB97M-V_kJ_per_mol": -34.6, "centre": "Ge2", "centre's_charge": 0.69, "centre's_neighbours": [{"atoms": "Ge2–H4", "group": "H, which leaves", "length_ang": 1.534, "bond_order": 0.94, "charge": -0.1}, {"atoms": "Ge2–F1", "group": "F", "length_ang": 1.885, "bond_order": 0.47, "charge": -0.67, "hydrogen_bonds_accepted": 0, "angle_from_the_leaving_atom": 96}, {"atoms": "Ge2–Si3", "group": "SiH₃", "length_ang": 2.39, "bond_order": 0.97, "charge": 0.42, "angle_from_the_leaving_atom": 120}, {"atoms": "Ge2–O8", "group": "OH₂", "length_ang": 2.394, "bond_order": 0.21, "charge": -0.77, "hydrogen_bonds_accepted": 0, "angle_from_the_leaving_atom": 81}, {"atoms": "Ge2–H10", "group": "H", "length_ang": 1.534, "bond_order": 0.94, "charge": -0.1, "angle_from_the_leaving_atom": 116}]}], "net_reaction": {"about": "That bond's reaction with the neutral reagent, between separate molecules in the continuum with no explicit water, each at 1 mol/L but for water, which is pure. Against eight measured equilibria, ωB97M-V's net reactions are 28 kJ/mol (109%) too favourable for the four in which HF replaces a borate's OH, and 6 (47%) off on average for the rest. Against the NBS tables (Wagman et al., J. Phys. Chem. Ref. Data 11, Suppl. 2, 1982), ωB97M-V in SMD hydrates a lone HF 14 kJ/mol (43%) too weakly, and a water 4 kJ/mol (16%) too strongly, which by itself makes the side with HF too high.", "smiles": "F + [F][GeH2][SiH3] >> [F][GeH]([F])[SiH3] + [H][H]", "free_energy_at_25_C_kJ_per_mol": {"ωB97M-V": -44.3, "PBE0-D3(BJ)": -36.2, "r²SCAN-D4": -51.0, "LC-ωPBE-D3(BJ)": -39.1, "CCSD(T)": -37.8, "ωB97M-V in C-PCM": -46.0}, "energy_without_thermal_terms_by_ωB97M-V_kJ_per_mol": -38.8}, "other_saddles_or_held_points": {"about": "These are the structures' own B3LYP-D4 energies, with no thermal terms, above the reactants' complex. None is on the paths above.", "list": [{"between": ["the reactants' complex", "intermediate 2"], "is_a_saddle": false, "energy_kJ_per_mol": 8.8, "changing_bonds_ang": ["Ge–O 3.46"]}, {"between": ["the products' complex", "intermediate 2"], "is_a_saddle": true, "energy_kJ_per_mol": 111.1, "changing_bonds_ang": ["Ge–H 1.98", "Ge–F 1.93", "Ge–F 3.22", "H–H 0.95", "F–H 1.25"]}]}, "starts_in_the_search": 8811, "series": ["Ge(SiH₃)–H, with H or F on the centre, in which what changes is the number of F groups on the centre", "GeH(SiH₃)F–H with each etchant"], "structures_ang": {"the separate cluster": ["F 1.905 1.291 0.300", "Ge 0.145 0.964 0.619", "Si -0.327 -1.035 -0.613", "H 0.090 0.849 2.152", "H -0.542 2.247 0.121", "H -0.121 -0.777 -2.059", "H 0.587 -2.111 -0.156", "H -1.736 -1.428 -0.363"], "the reactants' complex": ["F 1.163 -2.941 -1.172", "Ge 0.097 -1.445 -0.888", "Si -2.055 -2.412 -0.544", "H 0.841 -0.860 0.317", "F -1.356 0.505 -0.523", "F -0.353 2.374 -1.413", "O -1.005 0.929 2.154", "O 1.759 1.488 2.149", "O 2.188 1.964 -0.540", "H 0.372 -0.711 -2.208", "H -2.992 -1.943 -1.596", "H -2.574 -2.023 0.790", "H -1.970 -3.895 -0.610", "H -0.836 1.514 -1.013", "H -0.041 1.116 2.189", "H -1.176 0.753 1.205", "H 1.950 1.634 1.189", "H 2.240 0.678 2.375", "H 2.458 1.132 -0.959", "H 1.290 2.140 -0.902"], "held point 1": ["F 3.644 1.500 2.153", "Ge 2.261 0.426 1.642", "Si 1.375 1.520 -0.295", "H 1.388 0.398 2.905", "F -0.199 -1.830 1.209", "F 0.042 -2.560 -0.941", "O -2.747 0.737 -1.108", "O -1.370 -1.137 -2.700", "O -1.536 0.458 1.408", "H 2.962 -0.921 1.396", "H 2.521 1.906 -1.156", "H 0.632 2.737 0.112", "H 0.486 0.596 -1.035", "H -0.073 -2.197 0.126", "H -2.264 0.090 -1.670", "H -2.335 0.646 -0.220", "H -0.729 -0.659 -3.248", "H -0.820 -1.662 -2.069", "H -2.185 0.354 2.120", "H -1.054 -0.405 1.373"], "intermediate 1": ["F 1.741 -1.089 1.879", "Ge 1.210 0.631 1.241", "Si -1.130 0.469 1.666", "H 2.103 1.421 2.205", "F -0.278 2.686 -1.632", "F 0.610 2.670 0.494", "O -1.140 -1.849 -1.352", "O 0.116 0.206 -2.681", "O 0.516 -3.122 0.501", "H 1.770 0.434 -0.172", "H -1.509 1.491 2.676", "H -1.490 -0.874 2.187", "H -1.891 0.723 0.418", "H 0.127 2.691 -0.653", "H -1.971 -1.510 -0.988", "H -0.719 -1.073 -1.799", "H -0.035 1.102 -2.304", "H 1.066 0.052 -2.562", "H -0.066 -2.641 -0.131", "H 0.968 -2.416 1.008"], "saddle 1": ["F -0.430 -1.627 -1.638", "Ge -0.866 -0.040 -0.715", "Si -2.727 0.664 -2.036", "H -1.121 1.722 0.104", "F 0.728 0.668 -1.219", "F -0.175 2.139 2.028", "O 1.447 0.214 2.840", "O 1.781 -2.845 -0.456", "O 2.740 -0.364 0.468", "H -0.765 -0.657 0.680", "H -2.295 1.876 -2.773", "H -3.821 0.999 -1.093", "H -3.151 -0.398 -2.979", "H -0.693 1.882 0.952", "H 0.812 0.923 2.560", "H 0.887 -0.534 3.099", "H 0.984 -2.510 -0.912", "H 2.182 -2.030 -0.077", "H 2.175 0.105 -0.173", "H 2.306 -0.185 1.338"], "the products' complex": ["F 1.524 -0.161 1.802", "Ge 0.069 -1.072 0.879", "Si -1.177 0.973 0.844", "H -2.161 -1.229 3.326", "F 1.300 -1.396 -0.433", "F -1.192 -1.967 -0.294", "O -1.355 -0.438 -2.580", "O 1.343 0.635 -2.221", "O 2.604 1.781 0.179", "H 0.086 -2.239 1.869", "H -0.596 1.877 -0.176", "H -2.601 0.710 0.526", "H -1.073 1.609 2.180", "H -2.821 -1.001 3.022", "H -0.479 -0.006 -2.561", "H -1.338 -1.044 -1.809", "H 1.451 -0.177 -1.682", "H 1.934 0.517 -2.980", "H 2.219 1.534 -0.684", "H 2.265 1.094 0.792"], "saddle 2": ["F 0.721 2.781 0.234", "Ge 0.672 0.997 -0.008", "Si -0.988 -0.096 1.324", "H 1.880 0.986 1.535", "F -0.478 1.228 -1.537", "F 2.728 -1.032 1.507", "O -3.012 2.132 -1.106", "O -0.247 -1.532 -2.412", "O 1.230 -2.478 -0.191", "H 1.845 0.546 -0.876", "H -1.731 0.981 2.023", "H -0.321 -0.975 2.310", "H -1.903 -0.868 0.454", "H 2.273 0.105 1.533", "H -2.095 1.833 -1.285", "H -2.913 2.819 -0.430", "H -0.425 -0.586 -2.258", "H 0.271 -1.815 -1.627", "H 1.805 -1.976 0.437", "H 0.687 -3.051 0.372"], "intermediate 2": ["F 2.945 2.927 0.818", "Ge 1.831 1.419 1.011", "Si 0.523 1.692 -0.971", "H 1.243 1.816 2.371", "F -2.949 -1.045 -0.922", "F -1.414 -2.507 -1.770", "O 0.922 -2.416 -0.517", "O 0.496 -0.526 1.421", "O -2.173 0.087 1.347", "H 2.950 0.370 1.044", "H 1.126 2.740 -1.834", "H 0.459 0.418 -1.729", "H -0.855 2.107 -0.606", "H -2.182 -1.776 -1.349", "H 0.071 -2.457 -1.022", "H 1.564 -2.045 -1.140", "H 0.638 -1.218 0.726", "H -0.474 -0.328 1.410", "H -2.490 -0.304 0.494", "H -2.231 1.045 1.216"]}, "run_times": ["search by a learned potential (OrbMol-v2) plus a model of solvation, 2 runs (12 to 20 atoms): 333 to 805 s each on 16 vCPUs (AMD EPYC, Intel Xeon).", "convergence of saddles, with the descents to their ends, by B3LYP-D4 in C-PCM water, in PySCF, 5 runs (20 atoms): 360 to 817 s each on 8 vCPUs (AMD EPYC, Intel Xeon).", "relaxation of the lowest candidates by B3LYP-D4 in C-PCM water, in PySCF, 4 runs (20 atoms): 261 to 381 s each on 8 vCPUs (AMD EPYC, Intel Xeon).", "vibrations by B3LYP-D4 in C-PCM water, in PySCF, 8 runs (20 atoms): 245 to 729 s each on 16 vCPUs (AMD EPYC).", "def2-TZVPD single points in PySCF, in four functionals in SMD water, and in ωB97M-V also in C-PCM and a vacuum, 14 runs (2 to 20 atoms): 5 to 493 s each on 4 vCPUs (AMD EPYC, Intel Xeon).", "search by a learned potential (OrbMol-v2) plus a model of solvation, 4 runs (2 to 8 atoms): 11 to 25 s each on 4 vCPUs (AMD EPYC).", "relaxation of the lowest candidates by B3LYP-D4 in C-PCM water, in PySCF, 5 runs (2 to 12 atoms): 12 to 105 s each on 4 vCPUs (AMD EPYC).", "vibrations by B3LYP-D4 in C-PCM water, in PySCF, 5 runs (2 to 12 atoms): 4 to 189 s each on 4 vCPUs (AMD EPYC, Intel Xeon)."]}